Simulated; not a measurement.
{"formula": "K2TeBr6", "space_group": "P4/mnc", "property": "effective masses", "method": {"name": "r²SCAN+rVV10 without spin–orbit coupling or phonons, as the bare bands' conductivity masses, averaged over each edge's carriers at 300 K", "program": "The DFT code and BoltzTraP2 26.3.1", "known_error": "In our tests against HSE06 with spin–orbit coupling, r²SCAN's mean masses were 8% off for the electrons of 12 semiconductors and 13% off for the holes of nine, which were mostly too light."}, "notes": ["A carrier's mass is the harmonic mean over directions.", "The distance to the next band is the least at one k-point, among the states within 0.1 eV of the edge.", "Spin–orbit coupling on its heavy atoms can change the masses markedly.", "Spin–orbit coupling splits a degenerate valence top, and can make the holes' density-of-states mass lighter.", "The remaining notes are on the crystal's structure and ground state.", "A real form can lie above another if it is made at high pressure or temperature. DFT can also misrank two forms, as r²SCAN puts rutile above anatase, and hcp Co above bcc.", "The gap of a halide in r²SCAN+rVV10 is typically 25 to 35% too narrow, by our tests.", "With spin–orbit coupling a gap in r²SCAN+rVV10 is usually too narrow, so it needn't be nearer the real one than the gap without."], "caution": "Some of these results are doubtful; see the notes after them.", "values": {"electron_mass_mₑ": 0.64, "electron_masses_by_direction_mₑ": {"in the ab plane": 0.7, "along c": 0.54}, "electron_density_of_states_mass_mₑ": 1.6, "effective_density_of_conduction_states_at_300_K_per_cm3": 5.3e+19, "conduction_bottom_at": "R", "distance_to_the_next_conduction_band_eV": 0.0, "hole_mass_mₑ": 1.9, "hole_masses_by_direction_mₑ": {"in the ab plane": 1.8, "along c": 2.2}, "hole_density_of_states_mass_mₑ": 6.1, "effective_density_of_valence_states_at_300_K_per_cm3": 3.8e+20, "valence_top_at": "A", "distance_to_the_next_valence_band_eV": 0.0}, "structure": {"cell": {"a": 7.317, "c": 11.037}, "sites": [["K", "4d", 0, 0.5, 0.25], ["Te", "2a", 0, 0, 0], ["Br", "4e", 0, 0, 0.2464], ["Br", "8h", 0.1979, 0.3129, 0]], "relaxed_in": "r²SCAN+rVV10", "starting_structure": "a calculated one from the Materials Project"}, "ground_state": {"method": "r²SCAN+rVV10", "program": "dft", "energy_above_hull_meV_per_atom": 8, "magnetic_order": "none"}, "notes_on_the_results": {"notes": ["Two bands meet at the conduction bottom.", "Two bands meet at the valence top.", "HSE06 puts the valence top at Γ, so the holes' masses may differ from these.", "The remaining notes are on the crystal's structure and ground state.", "The crystal lies 8 meV per atom above another structure of this formula, a measured one (COD 2107057) in space group P2_1/c."]}, "run_times": {"this_property": ["r²SCAN+rVV10 single point with band energies, 6 runs (18 atoms, 16 k-points): from 9 s (bands at 18 k-points) to 47 s (bands at 320 k-points) on 16 vCPUs (AMD EPYC), summing to 2.6 min.", "r²SCAN+rVV10 single point with band energies (18 atoms, 16 k-points, bands at 1 k-point): 13 s on 4 vCPUs (AMD EPYC).", "BoltzTraP2, band interpolation and Boltzmann transport (18 atoms, 5 bands, 417 irreducible k-points): 8 s on 4 vCPUs (AMD EPYC).", "Together these used 44 vCPU-minutes."]}}